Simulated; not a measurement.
{"formula": "Y2Pd3ZnGa4", "space_group": "P-4m2", "property": "plasma frequency and Fermi velocity", "method": {"name": "r²SCAN", "program": "The DFT code and BoltzTraP2 26.3.1", "known_error": "In our tests on 28 metals, its plasma frequencies missed the measured ones by 13% in the median and were mostly too high, most of all in the magnets Fe and FeSn, at 1.7 and 2.6 times the measured."}, "notes": ["BoltzTraP2 interpolated the bands from 1768 irreducible k-points. The sums over the Fermi surface are at 300 K, without spin–orbit coupling. The plasma frequency is Drude's, unscreened. All electrons are taken to have one mean free path λ, which isn't calculated. Correlations that make electrons heavier are left out."], "values": {"plasma_frequency_eV": 5.16, "rms_fermi_velocity_1e5_m_per_s": 5.76, "resistivity_times_mean_free_path_1e-16_ohm_m2": 11.4, "lowest_plasma_frequency_eV": 3.34, "highest_plasma_frequency_eV": 5.86, "resistivity_times_mean_free_path_along_best_axis_1e-16_ohm_m2": 8.93, "resistivity_times_mean_free_path_along_worst_axis_1e-16_ohm_m2": 26.0}, "structure": {"cell": {"a": 4.131, "c": 10.712}, "sites": [["Y", "2g", 0, 0.5, 0.2515], ["Pd", "1a", 0, 0, 0], ["Pd", "2g", 0, 0.5, 0.6354], ["Zn", "1b", 0.5, 0.5, 0], ["Ga", "1c", 0.5, 0.5, 0.5], ["Ga", "1d", 0, 0, 0.5], ["Ga", "2g", 0, 0.5, 0.8641]], "relaxed_in": "r²SCAN", "starting_structure": "a calculated one from the Alexandria database"}, "ground_state": {"method": "r²SCAN", "program": "dft", "energy_above_hull_meV_per_atom": 47, "magnetic_order": "none"}, "notes_on_the_results": {"notes": ["The plasma frequency is 5.86 eV in the ab plane and 3.34 along c, with a root mean square of 5.16. On their own k-mesh, these sums have 0.56 states per eV and atom at the Fermi level.", "The resistivity times λ is 8.93 × 10⁻¹⁶ Ω m² in the ab plane and 26.0 along c, with a harmonic mean of 11.4."]}, "run_times": {"this_property": ["r²SCAN single point with band energies (10 atoms, 256 k-points, bands at 50 k-points): 21 s on 4 vCPUs (AMD EPYC).", "r²SCAN single point with band energies, 9 runs (10 atoms, 256 k-points): from 14 s (bands at 126 k-points) to 43 s (bands at 884 k-points) on 16 vCPUs (AMD EPYC), summing to 4.2 min.", "BoltzTraP2, band interpolation and Boltzmann transport, 5 runs (10 atoms): from 5 s (8 bands, 50 irreducible k-points) to 28 s (8 bands, 1,768 irreducible k-points) on 4 vCPUs (AMD EPYC), summing to 55 s.", "Together these used 73 vCPU-minutes."]}}